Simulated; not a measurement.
{"formula": "Sc2CoPdGa4", "space_group": "Amm2", "property": "Bader charges", "method": {"name": "r²SCAN, with Bader's analysis of the density", "program": "our DFT code", "known_error": "In our tests on over 100 crystals, our DFT code's and VASP's mean charges of an element differed by 0.01 e in the median, and by about 0.3 e at most, in perchlorates, where our DFT code's match a calculation with all the electrons."}, "notes": ["Sites are numbered by element in the order of the structure's list, and are given only where an element's atoms differ by 0.05 e or more.", "A Bader charge is not an oxidation state: in a salt it's usually smaller, and in an alloy it also counts how the atoms share the space.", "Our own script averages the atoms' charges, and gives any maximum of the density on a bond between two like atoms of a non-metal or metalloid to those atoms.", "Electrons between the atoms, as in an electride, count as an atom's unless the density has a maximum there.", "The remaining notes are on the crystal's structure and ground state.", "r²SCAN puts the magnetic metals Cr, Fe and Co too low in energy beside many of their compounds, so one that has been made can seem unstable, most of all where that element is among its competing phases.", "r²SCAN can give a metal moments that are too large, or that the real one lacks, and can choose the wrong order."], "values": {"mean_charges_e": {"Sc": 1.57, "Co": -0.76, "Pd": -1.26, "Ga": -0.28}, "charges_of_unlike_sites_e": {"Ga1": -0.34, "Ga2": -0.22}, "mean_basin_volumes_Å3": {"Sc": 11.4, "Co": 16.2, "Pd": 20.7, "Ga": 17.3}}, "structure": {"cell": {"a": 6.432, "b": 4.151, "c": 9.664}, "sites": [["Sc", "2a", 0, 0, 0], ["Sc", "2b", 0.5, 0, 0.1596], ["Co", "2a", 0, 0, 0.2844], ["Pd", "2b", 0.5, 0, 0.8743], ["Ga", "4c", 0.1935, 0, 0.7094], ["Ga", "4c", 0.2919, 0, 0.4439]], "relaxed_in": "r²SCAN", "starting_structure": "a calculated one from the Open Quantum Materials Database"}, "ground_state": {"method": "r²SCAN", "program": "our DFT code", "energy_above_hull_meV_per_atom": 33, "magnetic_order": "antiferromagnetic"}, "run_times": {"this_property": ["Our DFT code, r²SCAN single point with Bader charges (16 atoms, 384 k-points, spin-polarised): 2.3 min on 16 vCPUs (AMD EPYC)."]}}